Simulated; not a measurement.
{"material": "amorphous Sc₀.₈Nb₀.₂O₁.₇ on GaN", "family": "amorphous insulators on GaN and silicon carbide", "design": {"channel": "GaN", "host": "Sc", "guest": "Nb", "share": 0.2, "nitrogen": 0}, "what": "one cell of amorphous Sc₀.₈Nb₀.₂O₁.₇", "formula": "Nb8Sc32O68", "method": "Quenched from the melt with the learned potential PET-MAD, which also gave the vibrations, and relaxed with its cell in r²SCAN (our DFT code). The gap with vibrations is from one snapshot, so its difference from the gap at rest is noisy. A gap is at Γ. It passes over one filled level for every 20 anions, and up to as many empty ones that are spread over fewer than ten atoms. Our DFT code is version 0.2.0, and VASP is version 6.6.1, in our patched build r10. PET-MAD gives forces in two ways, as the gradient of its energy and by a quicker direct prediction, which needn't agree with it. This cell was quenched with the gradient, and the glasses in the method's own check against measurements with the direct forces. The optical permittivity is from r²SCAN in VASP.", "check_against_measurements": {"summary": "Barriers for holes were compared with 18 photoemission values from three groups, mostly of simple oxides on GaN. A change of insulator within one group's values was 0.63 eV off, against 1.03 eV for predicting no change, but among the metal oxides alone it was hardly better than predicting no change. Barriers for electrons failed the same check (1.6 eV off, no better than no change), and oxynitrides, the interface's own dipole and the other properties are unchecked.", "properties": {"barrier for holes": {"bar": "missed, with an error in a change of 0.63 eV, where 0.5 was allowed and predicting no change gives 1.03", "least_change_taken_as_resolved": "0.65 eV"}}, "failed": {"barrier for electrons": "an error in a change of 1.63 eV, against a bar of 0.50 and 1.60 for predicting no change"}}, "known_limit": "Against 12 measured cases on GaN and SiC, ten of this method's conduction edges were within about 0.8 eV, as often high as low. MgO's was about 3 eV too low, and that of an oxide of Al and Ti 1.5 eV too high. So a change in the barrier for electrons between insulators was no better than predicting none.", "caveats": ["By our own rule, a cell is partly crystallised if its cations' strongest Bragg peak is over half a perfect crystal's. Glassy ones have 0.15 to 0.4 of it, and some lie between.", "The hybrid's gaps of these glasses can miss those of real films by about 2 eV either way. Silica's is 9.9 eV against a measured 8.9 (Afanas'ev and Stesmans, 2000), and MgO's barriers on GaN are 2.3 eV for holes and 0.1 for electrons, against a measured 1.2 and 2.8 (Supardan and colleagues, 2019)."], "quench_ps": 13.8, "partly_crystallised": false, "density_g_cm3": 3.815, "optical_permittivity_zz": 4.151, "gap_ev": {"r2scan": 3.939, "hse06": 5.043, "dielectric_dependent_pbe0": 5.728, "dielectric_dependent_pbe0_with_vibrations": 5.446}, "cations": {"Nb": {"anions_around": 5.375, "median_bond_angstrom": 1.938}, "Sc": {"anions_around": 6.0, "median_bond_angstrom": 2.115}}, "largest_force_left_ev_angstrom": 0.028, "structure_from_learned_potential": {"lattice_angstrom": [[11.217, 0.0, 0.0], [0.0, 11.217, 0.0], [0.0, 0.0, 11.217]], "sites_fractional": [["O", 0.5163, 0.2564, 0.2428], ["Nb", 0.0594, 0.2539, 0.9298], ["O", 0.5602, 0.0095, 0.4816], ["O", 0.9735, 0.6253, 0.0412], ["Sc", 0.5845, 0.5373, 0.1001], ["Nb", 0.5104, 0.3753, 0.8575], ["O", 0.2234, 0.7506, 0.6135], ["O", 0.9121, 0.2091, 0.8644], ["Sc", 0.9917, 0.8137, 0.7764], ["O", 0.1095, 0.6721, 0.8138], ["O", 0.394, 0.1118, 0.3599], ["Sc", 0.8195, 0.2572, 0.5101], ["Sc", 0.6767, 0.9487, 0.0838], ["O", 0.1037, 0.4255, 0.9038], ["O", 0.8793, 0.9632, 0.7716], ["O", 0.7449, 0.6115, 0.0682], ["Sc", 0.8693, 0.0703, 0.2567], ["Sc", 0.3414, 0.1835, 0.1675], ["O", 0.749, 0.8846, 0.6014], ["O", 0.1166, 0.4889, 0.6611], ["O", 0.6957, 0.3983, 0.1593], ["O", 0.0103, 0.8537, 0.9589], ["O", 0.7978, 0.4053, 0.3998], ["O", 0.4296, 0.2135, 0.5832], ["O", 0.4802, 0.1338, 0.0415], ["Sc", 0.7814, 0.3256, 0.7884], ["Sc", 0.2512, 0.5906, 0.7029], ["O", 0.0757, 0.6336, 0.3747], ["O", 0.3887, 0.7151, 0.7834], ["O", 0.462, 0.392, 0.0289], ["O", 0.5852, 0.5774, 0.2905], ["O", 0.6471, 0.7299, 0.7517], ["O", 0.6546, 0.3006, 0.9226], ["Sc", 0.5939, 0.1036, 0.3313], ["Sc", 0.5225, 0.6027, 0.7044], ["Sc", 0.8997, 0.0266, 0.936], ["O", 0.9747, 0.1726, 0.5651], ["O", 0.3029, 0.9834, 0.5913], ["O", 0.2325, 0.2711, 0.3123], ["O", 0.9692, 0.475, 0.2336], ["Sc", 0.984, 0.5297, 0.7828], ["O", 0.6087, 0.6177, 0.5475], ["Sc", 0.4156, 0.7206, 0.9612], ["Sc", 0.1294, 0.6944, 0.991], ["O", 0.8374, 0.4746, 0.8902], ["O", 0.4862, 0.7781, 0.4029], ["O", 0.6966, 0.0451, 0.9365], ["O", 0.6395, 0.2402, 0.4457], ["Sc", 0.1669, 0.9471, 0.0504], ["Nb", 0.9434, 0.5007, 0.4004], ["O", 0.9848, 0.8311, 0.5864], ["Sc", 0.3007, 0.1524, 0.7006], ["Sc", 0.0702, 0.3223, 0.635], ["Nb", 0.3616, 0.2643, 0.4343], ["O", 0.8694, 0.6179, 0.4865], ["O", 0.9991, 0.1862, 0.2735], ["Sc", 0.7586, 0.7067, 0.5968], ["Sc", 0.8682, 0.4771, 0.0739], ["O", 0.0337, 0.3689, 0.4507], ["Sc", 0.7339, 0.638, 0.8852], ["O", 0.7397, 0.7986, 0.2199], ["O", 0.8713, 0.6734, 0.7527], ["Sc", 0.2882, 0.8649, 0.7683], ["Sc", 0.4601, 0.5935, 0.4397], ["O", 0.8084, 0.0763, 0.421], ["O", 0.384, 0.5634, 0.5927], ["O", 0.567, 0.0173, 0.7405], ["Sc", 0.4052, 0.9415, 0.4426], ["Sc", 0.5897, 0.1346, 0.6012], ["O", 0.1413, 0.7874, 0.1595], ["O", 0.5075, 0.7132, 0.1208], ["Nb", 0.4958, 0.0484, 0.8953], ["O", 0.0576, 0.9936, 0.4455], ["O", 0.0719, 0.0919, 0.9856], ["O", 0.9667, 0.316, 0.0656], ["Sc", 0.0913, 0.1659, 0.4257], ["Nb", 0.1953, 0.7182, 0.3051], ["Sc", 0.7032, 0.902, 0.7817], ["Nb", 0.1424, 0.8847, 0.5553], ["Sc", 0.0793, 0.3271, 0.2048], ["Sc", 0.2763, 0.4359, 0.9744], ["O", 0.2632, 0.0364, 0.1566], ["O", 0.7598, 0.8153, 0.951], ["O", 0.9043, 0.389, 0.6732], ["O", 0.219, 0.2382, 0.5417], ["Sc", 0.8881, 0.9934, 0.5701], ["O", 0.4476, 0.4055, 0.4128], ["O", 0.8674, 0.9619, 0.1119], ["Sc", 0.8721, 0.7692, 0.081], ["O", 0.4485, 0.2244, 0.8111], ["O", 0.5554, 0.5802, 0.919], ["O", 0.5123, 0.8946, 0.9557], ["O", 0.7427, 0.2001, 0.6601], ["Nb", 0.5804, 0.7658, 0.2602], ["O", 0.1557, 0.2305, 0.779], ["O", 0.6129, 0.4357, 0.7375], ["O", 0.3381, 0.0281, 0.8361], ["O", 0.2095, 0.292, 0.0718], ["Sc", 0.6184, 0.2483, 0.0914], ["O", 0.5515, 0.9345, 0.233], ["O", 0.283, 0.602, 0.0212], ["Sc", 0.625, 0.3892, 0.3342], ["O", 0.2407, 0.8509, 0.3991], ["O", 0.2625, 0.8318, 0.9489], ["O", 0.1277, 0.9357, 0.7244], ["O", 0.3613, 0.4584, 0.815], ["O", 0.3214, 0.6194, 0.3051], ["O", 0.7101, 0.1173, 0.1859]]}, "structure_after_r2scan": {"lattice_angstrom": [[11.136, -0.068, -0.188], [-0.068, 11.062, 0.126], [-0.188, 0.126, 11.558]], "sites_fractional": [["O", 0.5379, 0.231, 0.2408], ["Nb", 0.0647, 0.2523, 0.9388], ["O", 0.5508, 0.0151, 0.4734], ["O", 0.9836, 0.6208, 0.0501], ["Sc", 0.5874, 0.5387, 0.1034], ["Nb", 0.5118, 0.3856, 0.8681], ["O", 0.2121, 0.7469, 0.6098], ["O", 0.9187, 0.2058, 0.8649], ["Sc", 0.995, 0.8173, 0.7706], ["O", 0.1123, 0.6707, 0.8124], ["O", 0.3601, 0.1294, 0.3618], ["Sc", 0.8121, 0.3029, 0.5414], ["Sc", 0.6801, 0.9437, 0.0795], ["O", 0.1067, 0.4248, 0.9105], ["O", 0.8794, 0.9614, 0.7726], ["O", 0.7498, 0.6083, 0.0635], ["Sc", 0.8886, 0.0449, 0.249], ["Sc", 0.3672, 0.1781, 0.1592], ["O", 0.7424, 0.8858, 0.6027], ["O", 0.1161, 0.4783, 0.674], ["O", 0.6974, 0.397, 0.1632], ["O", 0.0178, 0.8512, 0.95], ["O", 0.7829, 0.4285, 0.4016], ["O", 0.4227, 0.2197, 0.5858], ["O", 0.4939, 0.1321, 0.0357], ["Sc", 0.7811, 0.3229, 0.8068], ["Sc", 0.2511, 0.589, 0.7007], ["O", 0.0514, 0.6509, 0.3515], ["O", 0.3893, 0.7119, 0.7773], ["O", 0.462, 0.3906, 0.0333], ["O", 0.5775, 0.5748, 0.2872], ["O", 0.6459, 0.7265, 0.7477], ["O", 0.657, 0.3056, 0.9327], ["Sc", 0.6344, 0.0852, 0.3355], ["Sc", 0.5192, 0.6053, 0.6938], ["Sc", 0.907, 0.0161, 0.934], ["O", 0.9397, 0.174, 0.563], ["O", 0.3064, 0.9769, 0.585], ["O", 0.1987, 0.3067, 0.3443], ["O", 0.9647, 0.4606, 0.2401], ["Sc", 0.9842, 0.5298, 0.7869], ["O", 0.6056, 0.6191, 0.5438], ["Sc", 0.4213, 0.7222, 0.9549], ["Sc", 0.1334, 0.6937, 0.9855], ["O", 0.8431, 0.4766, 0.8959], ["O", 0.4775, 0.7793, 0.3888], ["O", 0.703, 0.0482, 0.9361], ["O", 0.6639, 0.2311, 0.4454], ["Sc", 0.1834, 0.9446, 0.0425], ["Nb", 0.936, 0.5104, 0.4002], ["O", 0.9808, 0.8359, 0.5856], ["Sc", 0.3015, 0.1584, 0.7076], ["Sc", 0.0631, 0.3135, 0.6547], ["Nb", 0.3375, 0.2696, 0.4424], ["O", 0.8753, 0.6223, 0.4957], ["O", 0.9968, 0.1843, 0.2738], ["Sc", 0.7588, 0.7069, 0.5991], ["Sc", 0.8718, 0.4733, 0.0786], ["O", 0.0048, 0.3779, 0.4782], ["Sc", 0.7313, 0.6312, 0.8816], ["O", 0.7388, 0.7906, 0.2103], ["O", 0.8712, 0.6736, 0.7526], ["Sc", 0.2921, 0.8654, 0.7613], ["Sc", 0.4563, 0.5891, 0.4347], ["O", 0.8011, 0.018, 0.3911], ["O", 0.3774, 0.5599, 0.5851], ["O", 0.5763, 0.0278, 0.7372], ["Sc", 0.3956, 0.9469, 0.4335], ["Sc", 0.5837, 0.1412, 0.5936], ["O", 0.155, 0.7909, 0.15], ["O", 0.508, 0.7176, 0.1171], ["Nb", 0.5111, 0.0569, 0.8886], ["O", 0.054, 0.0072, 0.4503], ["O", 0.0769, 0.0879, 0.995], ["O", 0.9676, 0.3122, 0.0621], ["Sc", 0.0654, 0.1873, 0.4356], ["Nb", 0.1881, 0.7224, 0.2991], ["Sc", 0.7046, 0.9004, 0.7778], ["Nb", 0.1417, 0.8892, 0.552], ["Sc", 0.0804, 0.3246, 0.2035], ["Sc", 0.2805, 0.4359, 0.9791], ["O", 0.2887, 0.029, 0.1468], ["O", 0.7624, 0.8114, 0.9431], ["O", 0.8981, 0.3907, 0.6873], ["O", 0.2006, 0.2325, 0.5585], ["Sc", 0.8806, 0.9893, 0.5517], ["O", 0.447, 0.3948, 0.4039], ["O", 0.8773, 0.9477, 0.1036], ["Sc", 0.8731, 0.7607, 0.0754], ["O", 0.4505, 0.2312, 0.8161], ["O", 0.5529, 0.5809, 0.9287], ["O", 0.5198, 0.8965, 0.9463], ["O", 0.7169, 0.2324, 0.6703], ["Nb", 0.5785, 0.7657, 0.2564], ["O", 0.1592, 0.2289, 0.7927], ["O", 0.6159, 0.4547, 0.7562], ["O", 0.3505, 0.0261, 0.8258], ["O", 0.2177, 0.289, 0.0821], ["Sc", 0.638, 0.2383, 0.0957], ["O", 0.5599, 0.9375, 0.2274], ["O", 0.2891, 0.6034, 0.019], ["Sc", 0.6212, 0.3781, 0.3289], ["O", 0.2284, 0.8532, 0.3968], ["O", 0.2684, 0.8315, 0.9381], ["O", 0.1322, 0.9402, 0.7167], ["O", 0.36, 0.4605, 0.8197], ["O", 0.3045, 0.6121, 0.3135], ["O", 0.732, 0.1048, 0.1784]]}, "run_times": ["r²SCAN and HSE06 on the channel's crystal in our DFT code (4 atoms): 11 s on 16 vCPUs (Intel Xeon).", "melt and quench of the insulator on the channel with PET-MAD, 10 runs (285 atoms): 665 to 1,555 s each on 16 vCPUs (AMD EPYC, Intel Xeon).", "r²SCAN relaxation of the stack in our DFT code, 10 runs (375 atoms): 385 to 1,239 s each on 16 vCPUs (AMD EPYC, Intel Xeon).", "melt, quench and vibrations of the glass with PET-MAD, on its energy's gradient, 6 runs (108 atoms): 3,341 to 3,578 s each on 4 vCPUs (AMD EPYC).", "r²SCAN relaxation of the glass in our DFT code, 6 runs (108 atoms): 97 to 418 s each on 16 vCPUs (AMD EPYC, Intel Xeon).", "levels of the glass in our DFT code, once with HSE06 and twice with dielectric-dependent PBE0, 6 runs (108 atoms): 257 to 333 s each on 16 vCPUs (AMD EPYC)."]}